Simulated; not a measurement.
{"formula": "SrMg3SnN4", "space_group": "I4_1/a", "property": "Mössbauer parameters", "of": {"nucleus": "119Sn"}, "method": {"name": "r²SCAN", "program": "dft", "known_error": "In our tests its isomer shifts missed 27 measured ones by 0.12 mm/s on average, and its splittings were typically a quarter off, and too large for tin(II)."}, "notes": ["The parameters are for atoms at rest. Velocities are for the γ ray of 23.87 keV. The splitting has the sign of eQVzz, for the excited level's tabulated quadrupole moment Q of −132 mb (Stone, IAEA, INDC(NDS)-0833, 2021).", "The isomer shift is against CaSnO₃ or SnO₂, from the density at the nucleus by a straight line that is fitted to the measured shifts of 27 sites. How well it ranks similar crystals hasn't been tested.", "Spin–orbit coupling is left out, which can move the gradients at and beside Sn. In our tests it moved some heavy elements' by next to nothing, and Bi's in Bi₂Se₃ by over half.", "The remaining notes are on the crystal's structure and ground state.", "The gap in r²SCAN is typically 20 to 30% too narrow, by our tests."], "values": {"sites": {"Sn": {"isomer_shift_mm_per_s": 0.93, "quadrupole_splitting_mm_per_s": -0.83, "Vzz_1e21_V_per_m2": 9.52, "asymmetry": 0.57, "Vzz_axis": "at right angles to c (towards a neighbouring N)"}}}, "structure": {"origin_choice": 2, "cell": {"a": 12.107, "c": 13.835}, "sites": [["Sr", "16f", 0.245, 0.0002, 0.3125], ["Mg", "16f", 0.0209, 0.4069, 0.8137], ["Mg", "16f", 0.0238, 0.4076, 0.5609], ["Mg", "16f", 0.0241, 0.4117, 0.0642], ["Sn", "16f", 0.024, 0.4119, 0.3113], ["N", "16f", 0.0723, 0.0829, 0.4352], ["N", "16f", 0.0749, 0.0795, 0.1883], ["N", "16f", 0.0761, 0.0789, 0.6867], ["N", "16f", 0.0746, 0.0813, 0.9399]], "relaxed_in": "r²SCAN", "starting_structure": "a guess, made by putting other elements into another crystal's structure, and relaxing or resizing it with learned potentials"}, "ground_state": {"method": "r²SCAN", "program": "dft", "energy_above_hull_meV_per_atom": 0, "magnetic_order": "none"}, "notes_on_the_results": {"notes": ["By Löwdin's projections, Sn's valence shell holds 0.98 s and 2.00 p electrons, of which the p orbital along the axis of Vzz holds 0.66 electrons, and the two across it 0.67 each on average. These counts move charge from anions to cations, so they compare only between sites with like neighbours, and to about 0.03 electron. In our tests an imbalance of under 0.2 electron followed the gradient poorly. In a few test crystals an s electron was worth about +3.6 mm/s of shift, and a p electron −0.4."]}, "run_times": {"this_property": ["r²SCAN single point with electric field gradients (72 atoms, 45 k-points): 24 s on 16 vCPUs (Intel Xeon).", "r²SCAN single point (72 atoms, 45 k-points): 42 s on 16 vCPUs (Intel Xeon).", "Together these used 18 vCPU-minutes."]}}